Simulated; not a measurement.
{"formula": "Ca0.75Sr0.25Rh2Ge2", "space_group": "I4/mmm", "property": "random alloy", "of": {"alloy": "Ca1-xSrxRh2Ge2", "x": 0.25}, "method": {"name": "r²SCAN on a special quasirandom cell of 80 atoms, at 0 K and without the entropy of mixing", "program": "The DFT code, and icet 4.0 for the arrangement", "known_error": "We have no test on such alloys, and in our tests on eight alloys of two metals, the mixing energy missed the measured or fitted one by 17 meV per atom on average, and by 48 in Cu–Au."}, "notes": ["In our tests two codes' mixing energies differed by up to 1.3 meV per atom, which here would be 0.03 eV in the interaction parameter.", "Neither end member was found to have moments, and the cell was calculated without spin.", "The cell holds only 4 Sr atoms, so it is a rough stand-in for a random alloy.", "The distances are means over each shared site's 16 nearest atoms.", "The formation energy is relative to fcc Ca, fcc Sr (ferromagnetic in r²SCAN, unlike the real metal; the moments lower that metal by about 8 meV per Sr atom), fcc Rh and diamond Ge."], "structure": {"cell": {"a": 4.157, "c": 10.496}, "sites": [[{"Ca": 0.75, "Sr": 0.25}, "2a", 0, 0, 0], ["Rh", "4d", 0, 0.5, 0.25], ["Ge", "4e", 0, 0, 0.3719]], "relaxed_in": "r²SCAN", "starting_structure": "one between the relaxed CaRh2Ge2 and SrRh2Ge2, both begun in the structure of CaRh2Ge2, which is a calculated one from the Materials Project"}, "values": {"mixing_energy_meV_per_atom": 2.9, "interaction_parameter_eV_per_shared_site": 0.078, "formation_energy_eV_per_atom": -0.86, "density_g_per_cm3": 7.38, "volume_Å3_per_atom": 18.14, "volume_above_vegards_law_percent": -0.1, "mean_nearest_neighbour_distances_Å": {"Ca–Rh": 3.34, "Ca–Ge": 3.23, "Sr–Rh": 3.37, "Sr–Ge": 3.25}}, "ground_state": {"method": "r²SCAN", "program": "dft", "energy_above_hull_meV_per_atom": 3}, "notes_on_the_results": {"notes": ["The mixing energy takes the end members on the cell's own k-points, and would be 3.0 meV per atom with them on their usual meshes. In our tests on small cells of metals, the k-points left errors of up to 4 meV per atom in the mixing energy.", "The structure is the supercell's average, in CaRh2Ge2's symmetry, and the atoms lie up to 0.06 Å from its sites. A learned potential took the relaxation's first steps, and DFT finished it."]}, "run_times": {"this_property": ["r²SCAN single point, 5 runs (5 atoms): from 8 s (128 k-points, spin-polarised) to 12 s (972 k-points) on 4 vCPUs (AMD EPYC), summing to 48 s.", "r²SCAN relaxation, 2 runs (5 atoms): 14 s (512 k-points, 6 steps) and 14 s (972 k-points, 5 steps) on 4 vCPUs (AMD EPYC).", "r²SCAN single point with band energies (5 atoms, 512 k-points, bands at 210 k-points): 17 s on 4 vCPUs (AMD EPYC).", "The learned potential PET-MAD, first guess at the structure, which DFT may not use (5 atoms): 19 s on 4 vCPUs (AMD EPYC).", "r²SCAN single point, 7 runs (5 atoms): from 6 s (400 k-points, light settings) to 23 s (1,152 k-points) on 4 vCPUs (AMD EPYC), summing to 88 s.", "r²SCAN single point (80 atoms, 72 k-points): 6.1 min on 16 vCPUs (AMD EPYC).", "r²SCAN relaxation (5 atoms, 400 k-points, 6 steps): 12 s on 4 vCPUs (AMD EPYC).", "r²SCAN relaxation (80 atoms, 36 k-points, 5 steps): 5.3 min on 16 vCPUs (AMD EPYC).", "r²SCAN single point with band energies (5 atoms, 512 k-points, bands at 187 k-points): 14 s on 4 vCPUs (AMD EPYC).", "The learned potential PET-MAD, relaxations of the shaken end members, with the choice of their supercell (80 atoms): 47 s on 4 vCPUs (AMD EPYC).", "icet and the learned potential PET-MAD, search for a special quasirandom structure, and its relaxation to start DFT from (80 atoms): 34 s on 4 vCPUs (AMD EPYC).", "Together these used 3.4 vCPU-hours.", "Its runs, timed or not, include those on its pure end members."]}}